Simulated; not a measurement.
{"formula": "Cd2OS", "space_group": "Cmc2_1", "property": "electronic permittivity and Born charges", "method": {"name": "HSE06 perturbation theory, with the ions held, on the structure from r²SCAN", "program": "dft", "known_error": "In our tests of HSE06 on 19 crystals without moments, the electronic permittivity was typically 2% from the measured one, and at worst 35% too low."}, "notes": ["The structure's stability wasn't tested in HSE06.", "The remaining notes are on the crystal's structure and ground state.", "The gap of an oxide of Zn, Cd, In or tetravalent Sn in r²SCAN is often half the real one."], "caution": "Some of these results are doubtful; see the notes after them.", "values": {"electronic_permittivity": null, "refractive_index": null, "principal_refractive_indices": null, "birefringence": null, "reflectance_below_the_gap": null, "electronic_polarisability_Å3_per_formula_unit": null, "electronic_permittivity_tensor": null, "born_charges_e": null}, "structure": {"cell": {"a": 3.66, "b": 13.643, "c": 6.087}, "sites": [["Cd", "4a", 0, 0.0644, 0], ["Cd", "4a", 0, 0.3306, 0.0594], ["O", "4a", 0, 0.0795, 0.6419], ["S", "4a", 0, 0.3188, 0.6351]], "relaxed_in": "r²SCAN", "starting_structure": "a calculated one from the Open Quantum Materials Database"}, "ground_state": {"method": "r²SCAN", "program": "dft", "energy_above_hull_meV_per_atom": 94, "magnetic_order": "none"}, "notes_on_the_results": {"notes": ["The numbers that follow are only as calculated, and are too unsure to count as results. The response to a field didn't converge with the k-points of our usual mesh, and no finer one was run.", "Electronic permittivity ε∞, with the ions held: 5.64 along a, 5.47 along b and 5.30 along c, with a mean of 5.47. Well below the gap and above the vibrations, the mean gives a refractive index of 2.338, and the birefringence is 0.071.", "Born charges in e, as means over directions: Cd1 +2.35 (principal values +2.14, +2.22 and +2.70), Cd2 +2.53 (principal values +2.31, +2.51 and +2.76), O −2.53 (principal values −2.97, −2.49 and −2.12), S −2.35 (principal values −2.79, −2.25 and −2.03).", "Where the gap without exact exchange is narrow or closed, as it is here, HSE06's electronic permittivity can be far off.", "The remaining notes are on the crystal's structure and ground state.", "Another structure of this formula, one from Alexandria in space group I-42d, lies 22 meV per atom below the crystal."]}, "run_times": {"this_property": ["HSE06 single point (8 atoms, 48 k-points): 15 s on 16 vCPUs (Intel Xeon).", "HSE06 DFPT permittivity and Born charges with their ground state (8 atoms, 48 k-points): 13 min on 16 vCPUs (Intel Xeon).", "Together these used 3.5 vCPU-hours."]}}